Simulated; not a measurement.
{"formula": "ThFe2SiC", "space_group": "Cmcm", "property": "relaxed structure and formation energy", "method": {"name": "r²SCAN", "program": "our DFT code", "known_error": "On magnetic metals in our tests, it missed measured formation enthalpies by 0.08 eV per atom and volumes by 2% on average. Its competing phases and elements may have used any of our builds. Put on one zero, their energies agreed within 0.13 meV per atom in nine of ten, but about one magnetic run in fifty ended in another state."}, "notes": ["A learned potential took the relaxation's first steps, and DFT finished it. No distortion of lower symmetry was looked for, except any that an order of spins or orbitals brings, so the crystal may be unstable against one.", "The values with spin–orbit coupling rest on a further run, with no atom moved and the spins started along c. All the others leave it out. In our tests on ThN and ThTe, the coupling raised the formation energy by 0.01 eV per atom in our DFT code, but by 0.06 and 0.03 in VASP.", "The hull is built from a list of measured and predicted phases of these elements, in the same method. Most of those were relaxed by a learned potential and then loosely by DFT, which in a few left the potential's cell as it was.", "In our tests the cohesive energies of 22 transition metals missed by 0.4 eV per atom on average, and a compound carries its elements' errors in proportion.", "In our tests the cohesive energies of Th to Cm missed by up to 1 eV per atom.", "Our list of phases has no other structure of this formula, so none was compared.", "r²SCAN puts the magnetic metals Cr, Fe and Co too low in energy beside many of their compounds, so one that has been made can seem unstable, most of all where that element is among its competing phases. In our tests, the formation energies of CoSb, Co₂P, Zr₂Co, HfCo₂, FeGe, FeSi and Cr₃Si lay about 0.1 to 0.2 eV per atom above measured ones, but those of Pt's alloys with Cr or Fe (CrPt₃, FePt, FePt₃ and Fe₃Pt) lay about as far below.", "Thorium has no stable isotope, so this crystal is radioactive.", "r²SCAN can give a metal moments that are too large, or that the real one lacks, and can choose the wrong order."], "caution": "Some of these results are doubtful; see the notes after them.", "values": {"formation_energy_eV_per_atom": -0.427, "energy_above_hull_meV_per_atom": 0, "cohesive_energy_eV_per_atom": 5.94, "band_gap_eV": 0.0, "states_at_fermi_level_per_eV_per_atom": 0.14, "unenhanced_sommerfeld_coefficient_mJ_per_K2_per_mol_of_atoms": 0.33, "density_g_per_cm3": 8.57, "volume_Å3_per_atom": 14.88, "magnetic_order": "antiferromagnetic", "kind_of_order_is_decided_in_this_method": true, "net_moment_μB_per_formula_unit": 0.0, "formation_energy_with_spin_orbit_eV_per_atom": -0.43, "band_gap_with_spin_orbit_eV": 0.0, "states_at_fermi_level_with_spin_orbit_per_eV_per_atom": 0.14, "dimensions_of_bonding": 3, "is_polar": false, "nearest_neighbours_Å": {"Fe–C": 1.89, "Fe–Si": 2.44, "Th–C": 2.65}, "neighbours": {"Th": "4 C at 2.65 Å, 3 Si (1 at 3.05 and 2 at 3.09 Å), 10 Fe (4 at 3.19, 4 at 3.33 and 2 at 3.43 Å) and 4 Th (2 at 3.74 and 2 at 3.77 Å)", "Fe": "1 C at 1.89 Å, 3 Si (2 at 2.44 and 1 at 2.47 Å), 3 Fe (2 at 2.73 and 1 at 2.80 Å) and 5 Th (2 at 3.19, 2 at 3.33 and 1 at 3.43 Å)", "Si": "6 Fe (4 at 2.44 and 2 at 2.47 Å) and 3 Th (1 at 3.05 and 2 at 3.09 Å)", "C": "2 Fe at 1.89 Å (180° apart) and 4 Th at 2.65 Å [CFe₂Th₄ octahedron]"}, "shortest_distances_of_other_pairs_Å": {"Si–Si": 3.77}, "lowest_mixture_of_other_formulas": [{"formula": "ThFe2Si2", "space_group": "I4/mmm", "share_of_atoms": 0.286, "formation_energy_eV_per_atom": -0.541, "structure_is_from": "the Materials Project"}, {"formula": "ThC2", "space_group": "C2/c", "share_of_atoms": 0.257, "formation_energy_eV_per_atom": -0.393, "structure_is_from": "the Materials Project"}, {"formula": "Fe8Si", "space_group": "C2/m", "share_of_atoms": 0.257, "formation_energy_eV_per_atom": -0.115, "structure_is_from": "our own calculations"}, {"formula": "Th2Fe2Si2C", "space_group": "C2/m", "share_of_atoms": 0.2, "formation_energy_eV_per_atom": -0.534, "structure_is_from": "the Materials Project"}], "energy_above_that_mixture_meV_per_atom": -35}, "structure": {"cell": {"a": 3.766, "b": 10.986, "c": 7.194}, "sites": [["Th", "4c", 0, 0.4533, 0.25], ["Fe", "8f", 0, 0.1679, 0.0557], ["Si", "4c", 0, 0.7306, 0.25], ["C", "4a", 0, 0, 0]], "relaxed_in": "r²SCAN", "before_relaxation": {"source": "a calculated one from the Materials Project", "space_group": "Cmcm", "cell": {"a": 3.895, "b": 10.693, "c": 6.79}, "sites": [["Th", "4c", 0, 0.4415, 0.25], ["Fe", "8f", 0, 0.1638, 0.0606], ["Si", "4c", 0, 0.7247, 0.25], ["C", "4a", 0, 0, 0]]}}, "notes_on_the_results": {"notes": ["The states at the Fermi level are averaged over about 0.1 eV. Its bands overlap so little that this average may be what gives it most of them, so they and the Sommerfeld coefficient are only rough.", "Through its 4 C, Th shares edges with 4 Th, and corners with 4 Th (Th–C–Th 180°). That count leaves out Fe and Si.", "The formation energy is relative to fcc Th, ferromagnetic bcc Fe, diamond Si and graphite.", "It has no gap, as the valence and conduction bands overlap, by at least 0.18 eV.", "With spin–orbit coupling it has no gap, as the valence and conduction bands overlap by at least 0.18 eV. Without it there is none, as they overlap by at least 0.18 eV. The two overlaps come from different k-points, so a change in them needn't all be the coupling's."]}, "run_times": {"relaxation_and_ground_state": ["Our DFT code, r²SCAN single point, 12 runs (10 atoms): from 13 s (72 k-points, spin-polarised) to 32 s (320 k-points, spin-polarised, light settings) on 4 vCPUs (AMD EPYC), summing to 4.7 min.", "Our DFT code, r²SCAN single point, 16 runs (spin-polarised): from 8 s (10 atoms, 300 k-points, light settings) to 27 s (20 atoms, 300 k-points) on 16 vCPUs (AMD EPYC), summing to 4.5 min.", "Our DFT code, r²SCAN relaxation, 8 runs (spin-polarised): from 8 s (10 atoms, 240 k-points, 2 steps) to 35 s (20 atoms, 150 k-points, 7 steps) on 16 vCPUs (AMD EPYC), summing to 3.0 min.", "Our DFT code, r²SCAN single point, 3 runs (spin-polarised, light settings): from 51 s (20 atoms, 180 k-points) to 2.8 min (10 atoms, 320 k-points) on 16 vCPUs (AMD EPYC), summing to 5.2 min.", "Our DFT code, r²SCAN single point with band energies, 3 runs (20 atoms, 300 k-points, spin-polarised): from 20 s (bands at 33 k-points) to 48 s (bands at 165 k-points) on 16 vCPUs (AMD EPYC), summing to 1.8 min.", "Our DFT code, r²SCAN single point with density of states (20 atoms, 72 k-points, 576-point k-mesh for the density of states, spin-polarised): 16 s on 16 vCPUs (AMD EPYC).", "Our DFT code, r²SCAN+SOC single point with density of states (20 atoms, 72 k-points, 576-point k-mesh for the density of states): 4.9 min on 16 vCPUs (AMD EPYC).", "Our DFT code, r²SCAN+SOC single point with band energies (20 atoms, 72 k-points, bands at 16 k-points): 3.2 min on 16 vCPUs (AMD EPYC).", "Together these used 6.4 vCPU-hours."]}}